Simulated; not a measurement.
{"film": "amorphous In–Ga oxide (In:Ga = 1:5)", "defect": "one added H", "method": "Plane-wave PAW DFT in VASP 6.6.1, with the potentials In_d, Ga_d_GW, Zn, O and H, at 450 eV, in a periodic amorphous cell of about 72 metal atoms, made self-consistent at the one k-point (¼, ¼, ¼). Each run begins with a rough one in PBEsol, which in a charged cell gives a BRMIX warning, as it starts from neutral atoms. Every run is a single point at a structure that r²SCAN relaxed in our DFT code, in a cell that a learned potential had quenched. A defect's structure is a minimum from a search about one site. It needn't be the lowest there, nor its charge the stable one. The cell has one defect for about 100 O, and a uniform background cancels any charge. Its O are matched to the perfect film's by the least movement, which also names any vacant site, and a distance from the defect is from the nearest of that site and its H. r²SCAN and LAK are meta-GGAs, and HSE06 is a screened hybrid. A shift is a core electron's binding energy, as XPS sees it, less its element's mean in the perfect cell. An initial-state shift has no hole, and is that of the depth of r²SCAN's 1s level, for the metals too. A shift with the hole comes from the cost in total energy of taking an electron from one atom's O 1s, In 3d, Ga 2p or Zn 2p shell and out of the cell, while the valence electrons relax, without spin, and the atoms and the other core electrons are held. That cost less the 1s level's depth is set against its mean over eight O, or two atoms of that metal, drawn at random from the perfect cell, and the difference is added to the initial-state shift. A defect's cell is aligned with the perfect one on the levels of the half of the atoms that lie furthest from the defect. The atoms described are any hydroxyl's O, the nearest metal to any H on metal and, where electrons are trapped, the nearby metal or pair of metals whose spheres gain most s electrons in r²SCAN. Beside an H, those must also match the metals that hold the electrons in our DFT code. If that leaves no O or no metal, the most changed one is added, which is that within 4 Å whose 1s level the defect moves most, up or down. In, Ga and Zn count as bonded to O within 2.65, 2.35 and 2.5 Å, and to H within 2.45, 2.2 and 2.25, and H to O within 1.3.", "film's_making": "The film is modelled by 8 cubic, periodic and stoichiometric cells of 180 atoms, with no surface and no hydrogen of their own. A learned potential cooled each from a melt, at 10 K/ps from 1,900 to 700 K, at no pressure. r²SCAN relaxed the cells to zero pressure, though a cube keeps a shear stress of about 1 GPa, and aged them: it put a vacancy (neutral, and +2) or a proton at each O, or a hydride beside each metal atom, relaxed, undid that and relaxed again, and kept any form that was over 0.04 eV lower with no O–O or metal–metal bond. A wider search can still find lower ones. A sputtered or ALD film isn't made so, and its structure may differ.", "known_errors": "An initial-state shift can have the wrong sign beside a defect: in our first 450 or so defects, r²SCAN's hole added 0.4 to 1.0 eV at a hydroxyl, and took 0.3 to 1.0 eV from a metal with trapped electrons, 0.2 ± 0.1 from a hydride's metal and 0.1 ± 0.2 from an O beside a vacancy. Beside a charged defect that was alone, with no free carriers, the shifts would be roughly 0.2 eV higher for each positive charge and lower for each negative one, which can be 100% of them, and that isn't added. The few drawn atoms leave the zero of the shifts with a hole unsure by about 0.04 eV, or 8% of a shift of 0.5 eV. In five defects' cells, a cutoff of 600 eV or four k-points moved r²SCAN's shifts by at most 0.01 eV, or 2% of their mean size. Between gases, such shifts were within about 5% of those of PySCF with all electrons, though each metal had only two or three gases. No larger cell was tried, and no second code has repeated a film.", "lab_check": "Against hydroxyls' measured O 1s shifts in eight crystalline hydroxides and oxyhydroxides, r²SCAN's were 14% (0.16 eV) off on average, mostly too small, which passes our bar of 25%. LAK's and HSE06's were 12% off. In amorphous InGaZnO₄, ZnGa₂O₄ and ZnAl₂O₄, seven separations of O 1s from a metal's line, less the same in that metal's own oxide, were 92% (0.23 eV) off in r²SCAN, which misses that bar, though the sources themselves scatter by 0.1 to 0.3 eV. The shifts of metal–metal bonds in GaSe and InSe had the right sign and were 33% too small, but are too few for a test. No shift at a vacancy or a hydride was checked.", "series": "XPS shifts: added H atoms in amorphous In–Ga oxide (In:Ga = 1:5)", "cell": {"name": "cell 7, site 80", "atoms_with_no_defect": "In12 Ga60 O108", "side_Å": 12.94, "film's_density_g/cm³": 5.5}, "charge": "−1", "hydrogen_is": "a hydroxyl", "atoms_within_4_Å_of_the_defect_or_described_below,_by_their_numbers_in_this_cell,_xyz_in_Å": "H 180: 0.00 0.00 0.00; O 80: 0.12 0.51 0.84; O 106: 0.28 -0.53 -1.77; Ga 69: -1.61 0.24 1.87; Ga 23: 0.20 2.49 -0.08; O 156: -1.04 1.86 -1.31; O 132: -2.25 -1.01 0.60; Ga 17: 1.74 -0.12 1.92; Ga 24: 2.06 -0.68 -1.50; O 125: 2.55 -0.67 0.25; Ga 21: -0.38 0.91 -2.83; O 120: 1.97 2.35 -0.59; Ga 61: -2.11 -2.30 -0.76; O 96: -0.50 -3.23 -0.92; Ga 35: -0.01 -2.41 -2.55; O 136: 0.92 0.79 3.36; O 151: -2.61 1.85 1.72; O 137: -0.36 3.30 1.50; O 172: 1.85 -1.86 2.56; O 74: -1.96 -1.86 -2.52; O 97: 2.11 -2.47 -2.07; O 88: 3.20 0.50 -2.29; O 78: 2.13 2.78 1.89; In 3: -1.03 0.54 4.40", "about_this_form": ["Its H is bonded as at charge +1, and metals nearby trap the two further electrons. Except in Ga-rich films with no In, such forms nearly always lie over their site's form at +1 in HSE06, even with the Fermi level at the conduction edge."], "atoms": [{"line": "O 1s of atom 80", "is": "a hydroxyl's O", "neighbours_(and_how_many_O_each_metal_has)": "Ga at 2.03 Å (3 O), Ga at 2.05 Å (5 O), Ga at 2.18 Å (5 O); H at 0.987 Å", "from_the_defect_Å": 0.99, "in_the_perfect_film": "Ga at 1.85 Å (4 O), Ga at 1.89 Å (5 O), Ga at 1.95 Å (5 O)", "moved_from_there_Å": 0.24, "initial-state_shift_in_r²SCAN_eV": 0.99, "of_which_the_change_from_the_perfect_film_eV": 1.39, "shift_with_the_hole_eV": {"r²SCAN": 1.35, "LAK": 1.43, "HSE06": 1.33}}, {"line": "Ga 2p of atom 69", "is": "a metal with a share of the trapped electrons", "neighbours": "O at 1.89, 1.90 and 2.03 Å; nearest metal In at 2.62 Å", "from_the_defect_Å": 2.48, "in_the_perfect_film": "O at 1.81, 1.85, 1.87 and 1.94 Å; nearest metal Ga at 2.70 Å", "moved_from_there_Å": 1.45, "s_electrons_gained_in_r²SCAN": 0.15, "initial-state_shift_in_r²SCAN_eV": -0.07, "of_which_the_change_from_the_perfect_film_eV": -0.14, "shift_with_the_hole_eV": {"r²SCAN": -0.57, "LAK": -0.61, "HSE06": -0.62}}, {"line": "In 3d of atom 3", "is": "a metal with a share of the trapped electrons", "neighbours": "O at 2.10, 2.19, 2.23 and 2.28 Å; nearest metal Ga at 2.62 Å", "from_the_defect_Å": 4.56, "in_the_perfect_film": "O at 2.01, 2.07, 2.08 and 2.14 Å; nearest metal Ga at 2.91 Å", "moved_from_there_Å": 0.48, "s_electrons_gained_in_r²SCAN": 0.07, "initial-state_shift_in_r²SCAN_eV": -0.32, "of_which_the_change_from_the_perfect_film_eV": -0.53, "shift_with_the_hole_eV": {"r²SCAN": -0.75, "LAK": -0.8, "HSE06": -0.83}}], "other_atoms_within_4_Å": {"columns": "the atom (and its neighbours), its distance from the defect in Å, its initial-state shift in r²SCAN, and the change in that from the perfect film, in eV", "rows": ["O 106 (Ga3) 1.87 0.04 0.17", "Ga 23 (5 O) 2.50 -0.23 -0.09", "O 156 (Ga3, was Ga4) 2.50 -0.58 -0.85", "O 132 (InGa2) 2.54 -0.07 -0.35", "Ga 17 (5 O) 2.59 -0.16 0.21", "Ga 24 (4 O) 2.64 0.01 0.13", "O 125 (Ga3) 2.65 0.03 0.23", "Ga 21 (5 O) 3.00 -0.31 -0.24", "O 120 (Ga3) 3.12 -0.17 0.04", "Ga 61 (4 O) 3.21 -0.19 0.06", "O 96 (Ga3) 3.39 -0.18 0.07", "Ga 35 (6 O) 3.51 0.03 0.15", "O 136 (InGa3, was InGa2) 3.57 -0.70 -0.11", "O 151 (Ga3) 3.63 -0.38 -0.26", "O 137 (Ga3) 3.64 -0.27 0.01", "O 172 (InGa2) 3.67 -0.77 0.08", "O 74 (Ga3) 3.69 -0.32 0.03", "O 97 (Ga3) 3.85 0.37 0.09", "O 88 (Ga3) 3.97 0.38 0.12", "O 78 (Ga3) 3.98 -0.89 -0.14"]}, "initial-state_shifts_in_r²SCAN_of_the_cell's_107_O_other_than_a_hydroxyl's": {"mean_change_from_the_perfect_film_of_the_14_within_4_Å_eV": -0.06, "greatest_eV": {"here": 1.1, "at_the_same_sites_in_the_perfect_film": 1.1}, "number_over_+0.8_eV": {"here": 4, "at_the_same_sites_in_the_perfect_film": 4}}, "rough_addition_to_the_shifts_beside_the_defect_if_it_were_alone,_with_no_background_or_free_carriers,_as_a_point_charge_in_the_film's_calculated_static_permittivity_eV": -0.22, "mean_seconds_for_one_hole_on_16_vCPUs,_with_the_last_two_starting_from_r²SCAN's_orbitals": {"the start in PBEsol": 233, "r²SCAN": 396, "LAK": 473, "HSE06": 2640}, "run_times": ["r²SCAN ground state, with core levels and field gradients, in VASP, 2 runs (180 to 181 atoms): 568 to 855 s each on 16 vCPUs (Intel Xeon).", "single points with a core hole in r²SCAN, then LAK, then HSE06, in VASP, 3 runs (181 atoms): 3,244 to 4,066 s each on 16 vCPUs (AMD EPYC, Intel Xeon).", "LAK ground state, with core levels and field gradients, in VASP (181 atoms): 1,275 s on 16 vCPUs (AMD EPYC).", "HSE06 ground state, with core levels and field gradients, in VASP (181 atoms): 3,638 s on 16 vCPUs (AMD EPYC)."]}